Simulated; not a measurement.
{"formula": "Fr2AgInCl6", "space_group": "Fm-3m", "property": "spin–orbit splittings at the band edges", "method": {"name": "r²SCAN with spin–orbit coupling", "program": "dft", "known_error": "In our tests on 11 semiconductors with no atom heavier than tellurium, r²SCAN's split-off energies were typically 5% under the measured ones (in Carrier and Wei, arXiv:cond-mat/0403409), while its gaps are usually too narrow, and its spin splittings have had only one test against measurement (Sakano et al., arXiv:1205.3005)."}, "notes": ["The bands, and so the gap, were made self-consistent with spin–orbit coupling, with no atom moved.", "The crystal has an inversion, which with time reversal keeps every level twofold, so no band's spins are split.", "The remaining notes are on the crystal's structure and ground state.", "Nearly all the compounds of Fr from which the hull is built are copies of like elements' compounds, so a missing competing phase is likelier than usual.", "r²SCAN+rVV10 puts Cu's and Ag's filled d levels too high, so such a compound's gap is typically 1 to 2 eV too narrow, and can close."], "values": {"r²SCAN_gap_without_the_coupling_eV": 1.58, "r²SCAN_gap_with_the_coupling_eV": 1.56, "valence_top_at": "Γ", "conduction_bottom_at": "Γ", "valence_spin_splitting_meV": 0, "valence_spin_splitting_coefficient_α_eV_Å": 0, "conduction_spin_splitting_meV": 0, "conduction_spin_splitting_coefficient_α_eV_Å": 0}, "structure": {"cell": {"a": 10.483}, "sites": [["Fr", "8c", 0.25, 0.25, 0.25], ["Ag", "4a", 0, 0, 0], ["In", "4b", 0.5, 0.5, 0.5], ["Cl", "24e", 0.2582, 0, 0]], "relaxed_in": "r²SCAN+rVV10", "starting_structure": "a guess, made by putting other elements into another crystal's structure, with its cell estimated from like compounds, by learned potentials and a fit to DFT's volumes"}, "ground_state": {"method": "r²SCAN+rVV10", "program": "dft", "energy_above_hull_meV_per_atom": 0, "magnetic_order": "none"}, "notes_on_the_results": {"notes": ["Without the coupling, neither edge is a threefold level that lies clear of the other bands, so no split-off energy is given."]}, "run_times": {"this_property": ["r²SCAN single point, 2 runs (10 atoms): 5 s (3×3×3 k-mesh) and 7 s (5×5×5 k-mesh) on 4 vCPUs (Intel Xeon).", "r²SCAN single point with band energies, 2 runs (10 atoms, 3×3×3 k-mesh): 5 s (bands at 2 k-points) and 7 s (bands at 20 k-points) on 4 vCPUs (Intel Xeon).", "r²SCAN+SOC single point with band energies (10 atoms, 3×3×3 k-mesh, with a search for the band edges over many further k-points): 26 s on 16 vCPUs (AMD EPYC).", "Together these used 8.5 vCPU-minutes."]}}